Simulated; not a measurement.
{"fragment": "Al(CH3CH(CH2)CH3)(Me-amd)", "formula": "AlC8H18N2", "abbreviations": {"CH3CH(CH2)CH3": "isobutyl, C4H9", "Me-amd": "N,N'-dimethylacetamidinate, C4H9N2"}, "face": "θ-CuAl₂(001)", "about": "Part of a network of reactions for the thermal atomic layer deposition of CuAl2 on itself. The slab was cut from the crystal at rev-vdW-DF2's lattice (a = 6.044, c = 4.870 Å), and is 7.1 Å thick, with its lowest 55% of atoms held and Al outermost. In rev-vdW-DF2 it had the lowest surface energy of 29 endings of 9 low-index faces that aren't polar, each in its smallest cell, at chemical potentials midway between those of the film's equilibria with its two neighbouring solids. In rev-vdW-DF2's tests of this slab with Cl, CO and an adatom, a finer k-mesh than the energies' moved an energy of adsorption by up to 0.07 eV (5.8%), a wider cell (where the site was the same) by 0.02 eV (1.8%), and more held layers by 0.10 eV (8.0%), where the percentages are of those energies' mean size. The film is taken to be this form of the crystal, though it may grow in another, or be amorphous.", "method": "Plane-wave PAW DFT. rev-vdW-DF2 made the structures and vibrations, from starts that learned potentials proposed, and r²SCAN+rVV10, optB88-vdW and RPBE are single points on those structures. optB88-vdW is close kin to rev-vdW-DF2, so their agreement shows little, and RPBE has no dispersion, so it binds large fragments too weakly. A star marks what is adsorbed. Each fragment is alone in its cell on a clean face, where a film that grows is crowded and rough. Energies are electronic, with no zero-point energy unless they say so. The slab is Al80Cu30, with its lowest 60 atoms held, in a cell of 1.83 nm² by 27.5 Å, with a dipole correction. Its k-mesh is 2×2 shifted for structures and 3×3 for energies, which are extrapolated from a Gaussian smearing of 0.2 eV. Each energy had a search for lower electronic states. rev-vdW-DF2's also tested for a magnet, and the other methods have spin only where it found one. Free molecules and solids were relaxed in rev-vdW-DF2 too, in cells and meshes of their own, and each method has one cutoff for them and the slab. Atoms count as bonded within 1.22 times the sum of their covalent radii plus 0.1 Å, and hollows of different stacking aren't told apart. Wavenumbers are with the slab held still, so by the reduced mass the stretch of a bond to one of its atoms is too low, by up to about half where that atom is much the lighter.", "search": "The learned potential PET-MAD relaxed 112 starts, which were made by docking it at random sites. It then tried 96 changes to the lowest. Another learned potential relaxed 144 more starts. DFT relaxed 4 of the proposed structures.", "known_errors": ["Against 9 binding energies of H, O and small molecules on Ru, Rh and Ir, derived from measurements, the mean absolute error was 0.33 eV (29% of the mean size) in rev-vdW-DF2, 0.49 (43%) in r²SCAN+rVV10, 0.33 (29%) in optB88-vdW and 0.29 (25%) in RPBE. In rev-vdW-DF2, all of them were too strong. RPBE's error is mostly that of NH₃ and two alkanes, which it binds too weakly or not at all. In rev-vdW-DF2, 7 differences between them of over 0.2 eV (0.61 on average) were 25% off, and 100% had the right sign. So rev-vdW-DF2 missed our pass mark (0.2 eV and 25%, with differences under 50% off and 85% right in sign). Trends between faces are barely tested. No measured case had a halogen, a precursor or a large ligand, or was on Mo or a compound.", "In all 26 whole reactions that were checked against tabulated enthalpies (of metal halides, carbonyls and RuO₄), all four methods put the way from the gaseous precursor to the film too far uphill, by a mean 1.6 to 1.9 eV a molecule (47% to 57% of the mean size). Their spread doesn't show this error, and how it's shared among the steps is unknown.", "A random 75 early fragments were searched again, about three times as hard and from another seed. In rev-vdW-DF2 that found a state over 0.1 eV lower (3% of a mean formation energy) in 6 of them, by at most 0.8 eV. The larger ones among them had had about 50 to 65 starts on PET-MAD, where later ones have 112."], "first_starts_that_became_something_else_on_PET-MAD": {"Al(CH3CH(CH2)CH3)(CH3CNCH3)(CH3N)*": 2, "Al(Me-amd)* + CH3CH(CH2)CH3*": 1}, "formation_energy_eV": {"reaction": "Al(solid) + 8 CH4(g) + 2 NH3(g) → Al(CH3CH(CH2)CH3)(Me-amd)* + 10 H2(g)", "rev-vdW-DF2": 4.36, "r²SCAN+rVV10": 5.01, "optB88-vdW": 4.03, "RPBE": 7.68, "range": "3.65 eV, 69% of their mean size (0.98 eV without RPBE)", "signs": "agree"}, "in_rev-vdW-DF2": {"bonded": "Al to 4 Al and 1 Cu; N to 1 Al (×2); C to 1 Al", "bonds_to_the_slab_Å": {"Al1–Cu(s)": [2.59], "Al1–Al(s)": [2.81, 2.85, 3.06, 3.16], "N19–Al(s)": [1.92], "C20–Al(s)": [2.14], "N25–Al(s)": [1.96]}, "own_bonds_Å": {"Al1–C2": 1.99, "C2–C5": 1.54, "C5–C7": 1.53, "C5–C11": 1.53, "Al1–N19": 1.98, "C15–N19": 1.47, "N19–C20": 1.53, "C20–C21": 1.52, "Al1–N25": 1.99, "C20–N25": 1.52, "N25–C26": 1.47}, "bader_charge_e": -1.11, "bader_charges_e": {"Al1": 2.06, "C2": -0.68, "C5": 0.08, "C7": 0.02, "C11": 0.02, "C15": 0.32, "N19": -1.52, "C20": -0.06, "C21": 0.02, "N25": -1.5, "C26": 0.31}, "work_function_eV": {"clean": 4.06, "with_it": 3.65}, "d_band_centre_of_the_bonded_atoms_when_clean_eV": -3.83, "largest_move_of_a_slab_atom_Å": 0.3, "poses_and_their_eV_above_it_on_the_structures_mesh": [["Al to 4 Al and 1 Cu; N to 1 Al (×2); C to 1 Al", 0.0], ["Al to 4 Al and 1 Cu; N to 1 Al (×2); C to 1 Al", 0.02], ["Al to 4 Al and 1 Cu; N to 1 Al (×2); C to 1 Al", 0.05]], "structure_Å": "Al1 0.00 0.00 1.73; C2 -1.01 -0.71 3.29; H3 -0.47 -0.39 4.21; H4 -1.95 -0.13 3.29; C5 -1.33 -2.21 3.39; H6 -1.65 -2.57 2.39; C7 -0.10 -3.02 3.80; H8 -0.32 -4.10 3.84; H9 0.26 -2.71 4.80; H10 0.73 -2.88 3.09; C11 -2.49 -2.48 4.34; H12 -3.40 -1.95 4.01; H13 -2.25 -2.13 5.36; H14 -2.73 -3.55 4.40; C15 2.80 -0.55 2.76; H16 3.87 -0.29 2.67; H17 2.47 -0.35 3.80; H18 2.71 -1.63 2.58; N19 1.97 0.16 1.77; C20 1.92 1.70 1.81; C21 2.69 2.29 2.98; H22 3.76 2.07 2.88; H23 2.59 3.39 2.98; H24 2.36 1.92 3.97; N25 0.42 1.93 1.88; C26 -0.10 2.77 2.98; H27 0.16 2.36 3.97; H28 0.26 3.81 2.91; H29 -1.20 2.79 2.90; Cu(s) -0.29 -0.09 -0.84; Al(s) 2.11 -0.26 -0.09; Al(s) -0.09 -2.49 -0.06; Al(s) -0.37 2.33 0.13; Al(s) -2.66 -0.15 0.03; Al(s) 2.74 2.57 0.04"}, "run_times": ["a search for a fragment's poses with the learned potential PET-MAD (139 atoms): 1,086 s on 16 vCPUs (AMD EPYC).", "relaxations with a learned potential, and not DFT (139 atoms): 16 s on one shared H100.", "rev-vdW-DF2 relaxation of a slab, 5 runs (110 to 139 atoms): 31 to 998 s each on 16 vCPUs (AMD EPYC, Intel Xeon).", "rev-vdW-DF2 single point on a slab, with a search for lower electronic states, 3 runs (110 to 139 atoms): 26 to 585 s each on 16 vCPUs (AMD EPYC, Intel Xeon).", "r²SCAN+rVV10 single point on a slab, with a search for lower electronic states, 2 runs (110 to 139 atoms): 165 to 801 s each on 16 vCPUs (AMD EPYC, Intel Xeon).", "optB88-vdW single point on a slab, with a search for lower electronic states, 2 runs (110 to 139 atoms): 61 to 90 s each on 16 vCPUs (AMD EPYC).", "RPBE single point on a slab, with a search for lower electronic states, 2 runs (110 to 139 atoms): 47 to 94 s each on 16 vCPUs (AMD EPYC).", "rev-vdW-DF2 force constants of an adsorbate by finite differences in the DFT code, 5 runs (139 atoms): 1,226 to 3,531 s each on 16 vCPUs (Intel Xeon)."]}